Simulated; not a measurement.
{"formula": "FeIr3", "space_group": "Pmmm", "property": "electric field gradients and quadrupole couplings", "method": {"name": "r²SCAN", "program": "dft", "known_error": "These runs use the DFT code's usual PAW data, as the ground state did."}, "notes": ["The gradients are for atoms at rest. Vzz is the tensor's principal value of largest size. A coupling is the size of eQVzz/h, for the isotope's tabulated quadrupole moment Q (Stone, IAEA, INDC(NDS)-0833, 2021). A site's number counts its element's sites in the structure's order.", "Spin–orbit coupling is left out, which can move the gradients at and beside Ir. In our tests it moved some heavy elements' by next to nothing, and Bi's in Bi₂Se₃ by over half.", "The gradients are those of the magnetic state, whose order, uneven filling of the orbitals or slight distortion can give a site a gradient or an asymmetry that the structure's symmetry forbids. Where it makes a site's atoms differ, the largest is given. An NQR line leaves out the hyperfine field of that order, which would split it.", "The remaining notes are on the crystal's structure and ground state.", "r²SCAN puts the magnetic metals Cr, Fe and Co too low in energy beside many of their compounds, so one that has been made can seem unstable, most of all where that element is among its competing phases.", "r²SCAN can give a metal moments that are too large, or that the real one lacks, and can choose the wrong order."], "caution": "Some of these results are doubtful; see the notes after them.", "structure": {"cell": {"a": 2.719, "b": 3.764, "c": 5.378}, "sites": [["Fe", "1a", 0, 0, 0], ["Ir", "1c", 0, 0, 0.5], ["Ir", "2t", 0.5, 0.5, 0.2455]], "relaxed_in": "r²SCAN", "starting_structure": "a calculated one from the Alexandria database"}, "values": {"sites": {"Fe": {"Vzz_1e21_V_per_m2": -0.66, "asymmetry": 0.11}, "Ir1": {"Vzz_1e21_V_per_m2": -3.07, "asymmetry": 0.03, "Vzz_axis": "along c (towards a neighbouring Fe)", "isotope": "191Ir", "quadrupole_coupling_size_MHz": 60.5, "highest_NQR_line_MHz": 30.2}, "Ir2": {"Vzz_1e21_V_per_m2": 4.71, "asymmetry": 0.34, "Vzz_axis": "along b", "isotope": "191Ir", "quadrupole_coupling_size_MHz": 92.9, "highest_NQR_line_MHz": 47.3}}}, "ground_state": {"method": "r²SCAN", "program": "dft", "energy_above_hull_meV_per_atom": 51, "magnetic_order": "antiferromagnetic"}, "notes_on_the_results": {"notes": ["By Löwdin's projections in the DFT code, Ir1's d orbitals hold 7.88 electrons, and dxy + dx²−y² − (dxz + dyz)/2 − dz² is −0.12, with z along the axis of Vzz; Ir2's d orbitals hold 7.96 electrons, and dxy + dx²−y² − (dxz + dyz)/2 − dz² is −0.04, with z along the axis of Vzz. These counts move charge from anions to cations, so they compare only between sites with like neighbours, and to about 0.03 electron. A positive imbalance makes Vzz more positive, but uneven p orbitals, which aren't counted, often outweigh it.", "The gradient at Ir1 and Ir2 is less sure than the known error says.", "At Fe, a coarser mesh of k-points may change the gradient by up to a quarter, or by 0.04 × 10²¹ V/m² where it is small."]}, "run_times": {"this_property": ["r²SCAN single point with electric field gradients (8 atoms, 3,520 k-points, spin-polarised): 2.6 min on 16 vCPUs (Intel Xeon).", "r²SCAN single point with electric field gradients on a coarser k-mesh as a check (8 atoms, 1,632 k-points, spin-polarised): 81 s on 16 vCPUs (Intel Xeon).", "r²SCAN single point (8 atoms, 792 k-points, spin-polarised): 23 s on 16 vCPUs (AMD EPYC).", "Together these used 70 vCPU-minutes."]}}